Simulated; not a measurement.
{"formula": "Rb5Au4", "space_group": "P2_1/c", "property": "electric field gradients and quadrupole couplings", "method": {"name": "r²SCAN", "program": "dft", "known_error": "These runs use's own PAW data, which differ from the ground state's."}, "notes": ["The gradients are for atoms at rest. Vzz is the tensor's principal value of largest size. A coupling is the size of eQVzz/h, for the isotope's tabulated quadrupole moment Q (Stone, IAEA, INDC(NDS)-0833, 2021). A site's number counts its element's sites in the structure's order.", "Spin–orbit coupling is left out, which can move the gradients at and beside Au. In our tests it moved some heavy elements' by next to nothing, and Bi's in Bi₂Se₃ by over half."], "caution": "Some of these results are doubtful; see the notes after them.", "values": {"sites": {"Rb1": {"Vzz_1e21_V_per_m2": -0.77, "asymmetry": 0.98, "isotope": "87Rb", "quadrupole_coupling_size_MHz": 2.5, "highest_NQR_line_MHz": 1.44}, "Rb2": {"Vzz_1e21_V_per_m2": 1.54, "asymmetry": 0.18, "isotope": "87Rb", "quadrupole_coupling_size_MHz": 4.99, "highest_NQR_line_MHz": 2.51}, "Rb3": {"Vzz_1e21_V_per_m2": 1.74, "asymmetry": 0.22, "isotope": "87Rb", "quadrupole_coupling_size_MHz": 5.62, "highest_NQR_line_MHz": 2.83}, "Au1": {"Vzz_1e21_V_per_m2": -15.0, "asymmetry": 0.69, "Vzz_axis": "towards a neighbouring Au", "isotope": "197Au", "quadrupole_coupling_size_MHz": 198, "highest_NQR_line_MHz": 107}, "Au2": {"Vzz_1e21_V_per_m2": -14.0, "asymmetry": 0.5, "Vzz_axis": "towards a neighbouring Au", "isotope": "197Au", "quadrupole_coupling_size_MHz": 185, "highest_NQR_line_MHz": 96.4}}}, "structure": {"cell": {"a": 9.093, "b": 9.076, "c": 8.807, "beta": 106.63}, "sites": [["Rb", "2a", 0, 0, 0], ["Rb", "4e", 0.2573, 0.1771, 0.7481], ["Rb", "4e", 0.3039, 0.6803, 0.9207], ["Au", "4e", 0.0063, 0.6141, 0.114], ["Au", "4e", 0.4212, 0.0267, 0.1173]], "relaxed_in": "r²SCAN", "starting_structure": "a guess, made by putting other elements into another crystal's structure, and relaxing or resizing it with learned potentials"}, "ground_state": {"method": "r²SCAN", "program": "dft", "energy_above_hull_meV_per_atom": 0, "magnetic_order": "none"}, "notes_on_the_results": {"notes": ["By Löwdin's projections in the DFT code, Au1's d orbitals hold 9.93 electrons, and dxy + dx²−y² − (dxz + dyz)/2 − dz² is +0.02, with z along the axis of Vzz; Au2's d orbitals hold 9.93 electrons, and dxy + dx²−y² − (dxz + dyz)/2 − dz² is +0.02, with z along the axis of Vzz. These counts move charge from anions to cations, so they compare only between sites with like neighbours, and to about 0.03 electron. A positive imbalance makes Vzz more positive, but uneven p orbitals, which aren't counted, often outweigh it.", "The gradient at Au1 and Au2 is less sure than the known error says. Those of linear gold(I) were 11 to 38% too small, and those of square-planar gold(III) up to 1.9 mm/s off, most of all where the measured one is near zero.", "At Rb1, Rb2 and Rb3, a coarser mesh of k-points may change the gradient by up to a quarter, or by 0.04 × 10²¹ V/m² where it is small.", "Where the asymmetry is near 1, Vzz's sign and axis say little."]}, "run_times": {"this_property": ["r²SCAN single point with electric field gradients (18 atoms, 280 k-points): 52 s on 16 vCPUs (Intel Xeon).", "r²SCAN single point with electric field gradients on a coarser k-mesh as a check (18 atoms, 150 k-points): 1.9 min on 4 vCPUs (Intel Xeon).", "r²SCAN single point (18 atoms, 150 k-points): 46 s on 16 vCPUs (Intel Xeon).", "Together these used 34 vCPU-minutes."]}}